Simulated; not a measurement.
{"formula": "TaCuAu2", "space_group": "P4mm", "property": "Mössbauer parameters", "of": {"nucleus": "197Au"}, "method": {"name": "r²SCAN", "program": "dft", "known_error": "Those of linear gold(I) were 11 to 38% too small, and those of square-planar gold(III) up to 1.9 mm/s off, most of all where the measured one is near zero."}, "notes": ["Spin–orbit coupling is left out, which can move the gradients at and beside Ta and Au. In our tests it moved some heavy elements' by next to nothing, and Bi's in Bi₂Se₃ by over half."], "values": {"sites": {"Au1": {"isomer_shift_mm_per_s": null, "quadrupole_splitting_mm_per_s": 0.69, "Vzz_1e21_V_per_m2": 6.53, "asymmetry": 0, "Vzz_axis": "along c"}, "Au2": {"isomer_shift_mm_per_s": null, "quadrupole_splitting_mm_per_s": -0.63, "Vzz_1e21_V_per_m2": -5.94, "asymmetry": 0, "Vzz_axis": "along c"}}}, "structure": {"cell": {"a": 2.88, "c": 7.745}, "sites": [["Ta", "1a", 0, 0, 0], ["Cu", "1b", 0.5, 0.5, 0.2325], ["Au", "1a", 0, 0, 0.456], ["Au", "1b", 0.5, 0.5, 0.7365]], "relaxed_in": "r²SCAN", "starting_structure": "a calculated one from the Alexandria database"}, "ground_state": {"method": "r²SCAN", "program": "dft", "energy_above_hull_meV_per_atom": 88, "magnetic_order": "none"}, "notes_on_the_results": {"notes": ["The parameters are for atoms at rest. Velocities are for the γ ray of 77.3 keV. The splitting has the sign of eQVzz, for the ground level's tabulated quadrupole moment Q of +547 mb (Stone, IAEA, INDC(NDS)-0833, 2021). A site's number counts its element's sites in the structure's order.", "At Au1 the isomer shift comes out as +1.18 mm/s.", "At Au2 the isomer shift comes out as +2.44 mm/s.", "By Löwdin's projections in the DFT code, Au1's d orbitals hold 9.76 electrons, and dxy + dx²−y² − (dxz + dyz)/2 − dz² is +0.01, with z along the axis of Vzz; Au2's d orbitals hold 9.62 electrons, and dxy + dx²−y² − (dxz + dyz)/2 − dz² is +0.03, with z along the axis of Vzz. These counts move charge from anions to cations, so they compare only between sites with like neighbours, and to about 0.03 electron. A positive imbalance makes Vzz more positive, but uneven p orbitals, which aren't counted, often outweigh it.", "The isomer shift is against a source in Pt, from the density at the nucleus by a straight line that is fitted to the measured shifts of 12 sites. It misses those by nearly a fifth of their range, so the shift isn't given as a value."]}, "run_times": {"this_property": ["r²SCAN single point with electric field gradients (4 atoms, 15,680 k-points): 2.9 min on 4 vCPUs (Intel Xeon).", "r²SCAN single point with electric field gradients on a coarser k-mesh as a check (4 atoms, 6,174 k-points): 2.8 min on 4 vCPUs (Intel Xeon).", "r²SCAN single point (4 atoms, 3,072 k-points): 29 s on 4 vCPUs (Intel Xeon).", "Together these used 25 vCPU-minutes."]}}